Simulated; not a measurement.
{"formula": "C4H5O4NS", "space_group": "P-1", "property": "Bader charges", "method": {"name": "r²SCAN+rVV10, with Bader's analysis of the density", "program": "our DFT code", "known_error": "In our tests on over 100 crystals, our DFT code's and VASP's mean charges of an element differed by 0.01 e in the median, and by about 0.3 e at most, in perchlorates, where our DFT code's match a calculation with all the electrons."}, "notes": ["Sites are numbered by element in the order of the structure's list, and are given only where an element's atoms differ by 0.05 e or more.", "A Bader charge is not an oxidation state: in a salt it's usually smaller, and in an alloy it also counts how the atoms share the space.", "Our own script averages the atoms' charges, and gives any maximum of the density on a bond between two like atoms of a non-metal or metalloid to those atoms.", "The remaining notes are on the crystal's structure and ground state.", "In a crystal of molecules, the gap in r²SCAN+rVV10 was typically 35 to 45% narrower than by G₀W₀ in our tests."], "values": {"mean_charges_e": {"C": 0.48, "H": 0.19, "O": -1.29, "N": -1.51, "S": 3.84}, "charges_of_unlike_sites_e": {"C1": 1.44, "C2": 0.06, "C3": 0.41, "C4": 0.0, "H1": 0.56, "H2": 0.1, "H3": 0.12, "H4": 0.07, "H5": 0.08, "O1": -1.22, "O2": -1.36, "O3": -1.24, "O4": -1.36}, "mean_basin_volumes_Å3": {"C": 8.4, "H": 5.1, "O": 16.9, "N": 13.8, "S": 4.1}}, "structure": {"cell": {"a": 6.135, "b": 7.371, "c": 7.602, "alpha": 61.88, "beta": 74.1, "gamma": 77.75}, "sites": [["C", "2i", 0.1378, 0.2514, 0.2685], ["C", "2i", 0.2183, 0.4475, 0.1167], ["C", "2i", 0.2676, 0.5863, 0.1644], ["C", "2i", 0.3187, 0.8005, 0.0256], ["H", "2i", 0.0744, 0.0635, 0.5858], ["H", "2i", 0.1872, 0.9077, 0.0666], ["H", "2i", 0.2184, 0.4902, 0.9598], ["H", "2i", 0.3247, 0.8319, 0.8697], ["H", "2i", 0.4803, 0.8254, 0.0413], ["O", "2i", 0.0515, 0.1405, 0.2304], ["O", "2i", 0.2414, 0.2822, 0.7165], ["O", "2i", 0.2674, 0.5387, 0.3635], ["O", "2i", 0.4467, 0.7608, 0.5509], ["N", "2i", 0.149, 0.1957, 0.4671], ["S", "2i", 0.3207, 0.2994, 0.5155]], "relaxed_in": "r²SCAN+rVV10", "starting_structure": "a measured one from the Crystallography Open Database"}, "ground_state": {"method": "r²SCAN+rVV10", "program": "our DFT code", "energy_above_hull_meV_per_atom": 266, "magnetic_order": "none"}, "notes_on_the_results": {"notes": ["The remaining notes are on the crystal's structure and ground state.", "Its volume ends 6% smaller than in the measured structure from which it began. The calculation leaves out thermal and zero-point expansion."]}, "run_times": {"this_property": ["Our DFT code, r²SCAN+rVV10 single point with Bader charges (30 atoms, 140 k-points): 24 s on 16 vCPUs (AMD EPYC)."]}}